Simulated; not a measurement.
{"formula": "NbMn2Ni9", "space_group": "P4/mmm", "property": "orbital make-up of the electronic states", "method": {"name": "r²SCAN, with Löwdin's projections of the states", "program": "our DFT code", "known_error": "In our tests on 61 crystals, our DFT code and VASP agreed within 0.05 eV on a centre and 1 point on a share nine times in ten, but another choice of orbitals often changes a share by 10 to 60% of itself, and typically moves a centre by 0.1 eV, or by 0.3 for an early metal's d and 0.7 for a metal's p."}, "notes": ["Our DFT code projects the states on free atoms' orbitals, made orthogonal by Löwdin's method, and our own script averages over energy, so counts and shares are approximate.", "A shell's centre is the mean energy of the middle 80% of its filled states, over all its element's atoms, and its marks are the means around their 10% and 90% points. Its count includes its share of the bonds, so a formally empty shell has one too.", "Energies are from the Fermi level, and states are counted down to −12 eV, or −17 for Nb 4d. A shell may have gaps between its marks, so its centre is a mean and needn't be a level. Weight in a distant band can pull a mark far out, and the centre too.", "Densities of states are of both spins, and are converged to about 5%, except beside narrow peaks and in dips. Those at the Fermi level are averaged over about 0.1 eV, so beside a steep edge they take in its tail.", "The rest of the states lies in shells that aren't named, such as most elements' outer s, or in no orbital, as between the atoms. Most metals' empty p shells aren't projected on, so their neighbours' counts and shares take in part of that weight.", "The remaining notes are on the crystal's structure and ground state.", "r²SCAN can give a metal moments that are too large, or that the real one lacks, and can choose the wrong order."], "caution": "The crystal's structure or ground state is in some doubt; see the notes after the results.", "structure": {"cell": {"a": 3.588, "c": 10.734}, "sites": [["Nb", "1a", 0, 0, 0], ["Mn", "2g", 0, 0, 0.3387], ["Ni", "1c", 0.5, 0.5, 0], ["Ni", "2e", 0, 0.5, 0.5], ["Ni", "2h", 0.5, 0.5, 0.334], ["Ni", "4i", 0, 0.5, 0.17]], "relaxed_in": "r²SCAN", "starting_structure": "a calculated one from the Alexandria database"}, "values": {"filled_shells": {"Nb 4d": {"electrons_per_atom": 4.4, "centre_eV": -3.57, "lower_mark_eV": -5.4, "upper_mark_eV": -1.1}, "Mn 3d": {"electrons_per_atom": 5.7, "centre_eV": -2.66, "lower_mark_eV": -4.7, "upper_mark_eV": -0.8}, "Ni 3d": {"electrons_per_atom": 8.8, "centre_eV": -2.22, "lower_mark_eV": -4.0, "upper_mark_eV": -0.9}}, "states_at_the_fermi_level_per_eV_per_atom": 0.52, "mean_states_per_eV_per_atom_in_ranges_from_the_fermi_level": {"−1.5 to 0 eV": 1.62, "−0.3 to 0 eV": 0.54, "0 to 0.3 eV": 0.57, "0 to 1.5 eV": 0.65}, "shares_at_the_fermi_level_percent": {"Ni 3d": 71, "Nb 4d": 8, "Mn 3d": 6, "the rest": 15}, "states_at_the_fermi_level_per_eV_per_atom_of_its_element": {"Nb 4d": 0.53, "Mn 3d": 0.18, "Ni 3d": 0.5}}, "ground_state": {"method": "r²SCAN", "program": "our DFT code", "energy_above_hull_meV_per_atom": 15, "magnetic_order": "ferromagnetic", "kind_of_order_is_decided_in_this_method": false}, "notes_on_the_results": {"notes": ["Within 1.5 eV of the Fermi level the density of states, per eV and atom and averaged over about 0.1 eV, is highest (2.62) at −1.30 eV. Within 1.5 eV of the Fermi level it is lowest (0.39) at +0.45 eV.", "The remaining notes are on the crystal's structure and ground state.", "The magnetic order is undecided, since the lowest states are too close to rank with confidence."]}, "run_times": {"this_property": ["Our DFT code, r²SCAN single point with density of states (12 atoms, 400 k-points, 1,944-point k-mesh for the density of states, spin-polarised): 60 s on 16 vCPUs (AMD EPYC)."]}}